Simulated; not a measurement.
{"formula": "Sc2SbSe", "space_group": "P-6m2", "property": "orbital make-up of the electronic states", "method": {"name": "r²SCAN, with Löwdin's projections of the states", "program": "our DFT code", "known_error": "In our tests on 61 crystals, our DFT code and VASP agreed within 0.05 eV on a centre and 1 point on a share nine times in ten, but another choice of orbitals often changes a share by 10 to 60% of itself, and typically moves a centre by 0.1 eV, or by 0.3 for an early metal's d and 0.7 for a metal's p."}, "notes": ["Our DFT code projects the states on free atoms' orbitals, made orthogonal by Löwdin's method, and our own script averages over energy, so counts and shares are approximate.", "A shell's centre is the mean energy of the middle 80% of its filled states, over all its element's atoms, and its marks are the means around their 10% and 90% points. Its count includes its share of the bonds, so a formally empty shell has one too.", "Energies are from the Fermi level, and states are counted down to −17 eV. A shell may have gaps between its marks, so its centre is a mean and needn't be a level. Weight in a distant band can pull a mark far out, and the centre too.", "Densities of states are of both spins, and are converged to about 5%, except beside narrow peaks and in dips. Those at the Fermi level are averaged over about 0.1 eV, so beside a steep edge they take in its tail.", "The rest of the states lies in shells that aren't named, such as most elements' outer s, or in no orbital, as between the atoms. Most metals' empty p shells aren't projected on, so their neighbours' counts and shares take in part of that weight.", "The d shell of Sc is wide enough to take in part of the neighbours' states, so its weight in the filled states and at the Fermi level can be too high.", "These states are calculated without spin–orbit coupling, which would split Sb 5p and Se 4p."], "caution": "The crystal's structure or ground state is in some doubt; see the notes after the results.", "values": {"filled_shells": {"Sc 3d": {"electrons_per_atom": 1.8, "centre_eV": -2.65, "lower_mark_eV": -7.1, "upper_mark_eV": -0.2}, "Sb 5s": {"electrons_per_atom": 1.6, "centre_eV": -9.8, "lower_mark_eV": -10.4, "upper_mark_eV": -8.5}, "Sb 5p": {"electrons_per_atom": 4.0, "centre_eV": -2.86, "lower_mark_eV": -4.7, "upper_mark_eV": -1.6}, "Se 4p": {"electrons_per_atom": 4.8, "centre_eV": -4.69, "lower_mark_eV": -5.8, "upper_mark_eV": -3.4}}, "states_at_the_fermi_level_per_eV_per_atom": 0.45, "mean_states_per_eV_per_atom_in_ranges_from_the_fermi_level": {"−1.5 to 0 eV": 0.25, "−0.3 to 0 eV": 0.43, "0 to 0.3 eV": 0.48, "0 to 1.5 eV": 0.99}, "shares_at_the_fermi_level_percent": {"Sc 3d": 87, "Sb 5p": 5, "Se 4p": 2, "the rest": 6}, "states_at_the_fermi_level_per_eV_per_atom_of_its_element": {"Sc 3d": 0.79, "Sb 5s": 0.001, "Sb 5p": 0.082, "Se 4p": 0.04}}, "structure": {"cell": {"a": 4.01, "c": 6.724}, "sites": [["Sc", "2g", 0, 0, 0.2569], ["Sb", "1c", "1/3", "2/3", 0], ["Se", "1f", "2/3", "1/3", 0.5]], "relaxed_in": "r²SCAN", "starting_structure": "a calculated one from the Open Quantum Materials Database"}, "ground_state": {"method": "r²SCAN", "program": "our DFT code", "energy_above_hull_meV_per_atom": 44, "magnetic_order": "none"}, "notes_on_the_results": {"notes": ["Within 1.5 eV of the Fermi level the density of states, per eV and atom and averaged over about 0.1 eV, is highest (1.60) at +1.25 eV. Within 1.5 eV of the Fermi level it is lowest (0.074) at −0.90 eV.", "The remaining notes are on the crystal's structure and ground state.", "The crystal lies 44 meV per atom above another structure of this formula, one built by analogy with a form of Sc₂SbS, in space group Pnma."]}, "run_times": {"this_property": ["Our DFT code, r²SCAN single point with density of states (4 atoms, 600 k-points, 3,610-point k-mesh for the density of states): 30 s on 4 vCPUs (AMD EPYC)."]}}